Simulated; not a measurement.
{"formula": "Ti3NiC", "space_group": "Cmcm", "property": "electric field gradients and quadrupole couplings", "method": {"name": "r²SCAN", "program": "our DFT code", "known_error": "In our tests on 74 crystals, 83 quadrupole couplings of various elements lay typically 10% from the measured ones, and within 25% four times in five, though small ones can be far off."}, "notes": ["The gradients are for atoms at rest. Vzz is the tensor's principal value of largest size. A coupling is the size of eQVzz/h, for the isotope's tabulated quadrupole moment Q (Stone, IAEA, INDC(NDS)-0833, 2021). A site's number counts its element's sites in the structure's order.", "The gradient at Ni is less sure than the known error says. In our repeats of gradients over 0.3 × 10²¹ V/m² that passed our other checks, our DFT code's and VASP's sizes differed by over a quarter at 17 of 48 sites of Ni and 12 of 44 of Ir, against 4% of all others."], "caution": "Some of these results are doubtful; see the notes after them.", "structure": {"cell": {"a": 3.052, "b": 10.492, "c": 8.217}, "sites": [["Ti", "4c", 0, 0.0616, 0.25], ["Ti", "8f", 0, 0.3703, 0.0608], ["Ni", "4c", 0, 0.7494, 0.25], ["C", "4a", 0, 0, 0]], "relaxed_in": "r²SCAN", "starting_structure": "a calculated one from the Alexandria database"}, "values": {"sites": {"Ti1": {"Vzz_1e21_V_per_m2": -6.4, "asymmetry": 0.46, "Vzz_axis": "along c", "isotope": "49Ti", "quadrupole_coupling_size_MHz": 38.2, "highest_NQR_line_MHz": 8.01}, "Ti2": {"Vzz_1e21_V_per_m2": 4.2, "asymmetry": 0.12, "Vzz_axis": "at 84° to its shortest bond (to C)", "isotope": "49Ti", "quadrupole_coupling_size_MHz": 25.1, "highest_NQR_line_MHz": 5.37}, "Ni": {"Vzz_1e21_V_per_m2": 3.98, "asymmetry": 0.99, "isotope": "61Ni", "quadrupole_coupling_size_MHz": 15.6, "highest_NQR_line_MHz": 8.96}, "C": {"Vzz_1e21_V_per_m2": 0.41, "asymmetry": 0.17}}}, "ground_state": {"method": "r²SCAN", "program": "our DFT code", "energy_above_hull_meV_per_atom": 18, "magnetic_order": "none"}, "notes_on_the_results": {"notes": ["At Ni and C, a coarser mesh of k-points may change the gradient by up to a quarter, or by 0.04 × 10²¹ V/m² where it is small.", "Where the asymmetry is near 1, Vzz's sign and axis say little."]}, "run_times": {"this_property": ["Our DFT code, r²SCAN single point with electric field gradients, 2 runs (10 atoms): 15 s (1,470 k-points) and 36 s (3,000 k-points) on 16 vCPUs (AMD EPYC)."]}}